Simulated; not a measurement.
{"formula": "La2Cu2O2TeSe", "space_group": "P4mm", "property": "quasiparticle band gap", "method": {"name": "G₀W₀ from r²SCAN with the DFT code's correction for the incomplete basis and the self-energy's off-diagonal terms, without phonons or spin–orbit coupling, but for the values that name the coupling", "program": "The DFT code, with the basis correction and the off-diagonal terms from", "known_error": "In our tests on 40 compounds of Cu, G₀W₀ from r²SCAN with the basis correction and the self-energy's diagonal alone missed 26 measured band gaps by 0.3 eV on average (by 14% in the median) and by 0.8 at worst, and was too wide in 6 and too narrow in 20. It lay from 0.19 eV below to 0.78 eV above the 14 measured optical gaps, which excitons can lower, and differed from them by 7% in the median. Spin–orbit coupling was included in those tests."}, "notes": ["For the gap with spin–orbit coupling, each band edge is moved as the coupling moves it in r²SCAN.", "G₀W₀'s conduction bottom may be another state than r²SCAN's. So any part of the coupling's effect that comes from lowering that bottom, and not from raising the valence top, may not apply.", "The remaining notes are on the crystal's structure and ground state.", "r²SCAN binds monovalent Cu in oxides too weakly against divalent Cu and the metal, by about 0.1 eV for each Cu atom in our test against measurement. So it makes Cu₂O unstable against CuO and Cu, though the real one is stable."], "values": {"band_gap_eV": 2.49, "gap_type": "direct, or nearly so", "valence_top_at": "Γ", "conduction_bottom_at": "Γ", "least_direct_gap_eV": 2.49, "numerical_error_eV": 0.25, "quasiparticle_weight_at_valence_top": 0.75, "quasiparticle_weight_at_conduction_bottom": 0.79, "gap_between_the_same_states_in_r²SCAN_eV": 1.82, "gap_between_the_same_states_with_bare_exchange_eV": 9.4, "band_gap_with_spin_orbit_eV": 2.36, "gap_type_with_spin_orbit": "direct", "least_direct_gap_with_spin_orbit_eV": 2.36}, "structure": {"cell": {"a": 4.117, "c": 9.111}, "sites": [["La", "1a", 0, 0, 0], ["La", "1b", 0.5, 0.5, 0.2658], ["Cu", "2c", 0.5, 0, 0.6597], ["O", "2c", 0.5, 0, 0.134], ["Te", "1a", 0, 0, 0.4768], ["Se", "1b", 0.5, 0.5, 0.8172]], "relaxed_in": "r²SCAN", "starting_structure": "a calculated one from the Open Quantum Materials Database"}, "ground_state": {"method": "r²SCAN", "program": "dft", "energy_above_hull_meV_per_atom": 9, "band_gap_eV": 1.62, "band_gap_with_spin_orbit_eV": 1.49, "magnetic_order": "none"}, "notes_on_the_results": {"notes": ["Other k-points, in another valley or along a flat band, lie so near an edge in energy that whether the gap is direct is too close to tell. Taken at face value, the conduction band is 0.13 eV higher at Z than at Γ.", "G₀W₀ changes the order of the bands at the bottom's k-point: another state there starts 0.21 eV lower in r²SCAN, but G₀W₀ lifts it further.", "On 36 k-points, with the screening and the empty bands cut off at 100 eV, G₀W₀'s gap is an unconverged 2.26 eV between the two states that form the edges with the basis correction, but before the bands mix. Extrapolating the mesh, from 16 and 36 points, changes that by −0.01 eV. The DFT code's own correction for the incomplete basis, taken from two further runs on that finer mesh, one without it and one with it and with the program's own choice of bands and screening cutoff, changes it by +0.29 eV. The self-energy's off-diagonal terms, which let the bands mix, are from one more run on that mesh, with more bands, and change the gap by −0.05 eV. The numerical error is about ±0.25 eV, mostly from the basis. The basis's share of that error isn't measured for this crystal, but is taken as 40% of the correction, and at least 0.25 eV. That of the mixing is taken as 1% of the gap.", "r²SCAN can mix the empty f levels of La with the d levels, which the off-diagonal terms can undo.", "The weights Z, the gaps between the same states and any remark on the bands' order are for the states before they mix.", "The compact d and f levels of Cu and La converge very slowly with the basis in GW, so where they form a band edge, the gap rests on the DFT code's correction for that basis, and may be off by a few tenths of an eV.", "The quasiparticle equation is linearised, but for the off-diagonal terms' effect, which is the difference between its roots with and without them. The weights Z are from the runs without the basis correction.", "The DFT code gives the quasiparticle levels and their correction for the basis, and our own scripts extrapolate them in k-points and interpolate them onto a denser mesh of k-points."]}, "run_times": {"this_property": ["G₀W₀@r²SCAN quasiparticle energies with their ground state, 2 runs (8 atoms, 403 bands, 100 eV screening cutoff): 38 s (16 k-points) and 82 s (36 k-points) on 4 vCPUs (Intel Xeon).", "r²SCAN single point with band energies (8 atoms, 64 k-points, bands at 9 k-points): 7 s on 4 vCPUs (Intel Xeon).", "G₀W₀@r²SCAN quasiparticle energies without the basis correction, with their ground state (8 atoms, 36 k-points, 403 bands, 100 eV screening cutoff): 49 s on 4 vCPUs (Intel Xeon).", "G₀W₀@r²SCAN quasiparticle energies with the basis correction, with their ground state (8 atoms, 36 k-points, 293 bands, 100 eV screening cutoff): 44 s on 4 vCPUs (Intel Xeon).", "G₀W₀@r²SCAN quasiparticle energies with the basis correction and off-diagonal terms, with their ground state (8 atoms, 36 k-points, 353 bands, 100 eV screening cutoff): 14 min on 4 vCPUs (Intel Xeon).", "r²SCAN+SOC single point with band energies (8 atoms, 64 k-points, with a search for the band edges over many further k-points): 21 s on 16 vCPUs (Intel Xeon).", "Together these used 76 vCPU-minutes."]}}